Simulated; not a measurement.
{"formula": "CoCrO4", "space_group": "I4_1md", "property": "orbital make-up of the electronic states", "method": {"name": "r²SCAN+U (U = 2.3 eV on Co and 1 eV on Cr), with Löwdin's projections of the states", "program": "our DFT code", "known_error": "In our tests on eleven compounds of Cr to Ni, VASP's U, which acts on other orbitals than our DFT code's, gave the d states 1 to 9 points more of the valence edge, in one made the lowest empty state another band's, and moved the d states' centre up by up to 0.4 eV and the anion's p down by up to 0.6 in the five where those were compared, while another choice of orbitals often changes a share by 10 to 60% of itself."}, "notes": ["Our DFT code projects the states on free atoms' orbitals, made orthogonal by Löwdin's method, and our own script averages over energy, so counts and shares are approximate.", "A shell's centre is the mean energy of the middle 80% of its filled states, over all its element's atoms, and its marks are the means around their 10% and 90% points. Its count includes its share of the bonds, so a formally empty shell has one too.", "What a shell has below the lowest energy that is counted, as in the 2s bands of N, O and F, is left out, so its count can be short.", "Energies are from the Fermi level, and states are counted down to −12 eV. A shell may have gaps between its marks, so its centre is a mean and needn't be a level. Weight in a distant band can pull a mark far out, and the centre too.", "The U lowers the filled states of the shell that it acts on and raises the empty ones, so these figures depend on its size.", "Densities of states are of both spins, and are converged to about 5%, except beside narrow peaks and in dips. Those at the Fermi level are averaged over about 0.1 eV, so beside a steep edge they take in its tail.", "The rest of the states lies in shells that aren't named, such as most elements' outer s, or in no orbital, as between the atoms. Most metals' empty p shells aren't projected on, so their neighbours' counts and shares take in part of that weight.", "The remaining notes are on the crystal's structure and ground state.", "r²SCAN+U can choose the wrong magnetic order, or give one to a crystal that really has none."], "caution": "The crystal's structure or ground state is in some doubt; see the notes after the results.", "values": {"filled_shells": {"Co 3d": {"electrons_per_atom": 7.1, "centre_eV": -3.24, "lower_mark_eV": -6.1, "upper_mark_eV": -1.2}, "Cr 3d": {"electrons_per_atom": 3.9, "centre_eV": -3.58, "lower_mark_eV": -6.5, "upper_mark_eV": -1.0}, "O 2p": {"electrons_per_atom": 4.8, "centre_eV": -3.86, "lower_mark_eV": -6.5, "upper_mark_eV": -1.1}}, "states_at_the_fermi_level_per_eV_per_atom": 0.22, "mean_states_per_eV_per_atom_in_ranges_from_the_fermi_level": {"−1.5 to 0 eV": 0.55, "−0.3 to 0 eV": 0.19, "0 to 0.3 eV": 0.26, "0 to 1.5 eV": 0.23}, "shares_at_the_fermi_level_percent": {"O 2p": 60, "Co 3d": 20, "Cr 3d": 19, "the rest": 2}, "states_at_the_fermi_level_per_eV_per_atom_of_its_element": {"Co 3d": 0.26, "Cr 3d": 0.24, "O 2p": 0.19}}, "structure": {"cell": {"a": 6.144, "c": 5.728}, "sites": [["Co", "4a", 0, 0, 0], ["Cr", "4a", 0, 0, 0.5008], ["O", "8b", 0, 0.3031, -0.0007], ["O", "8b", 0, 0.3043, 0.498]], "relaxed_in": "r²SCAN+U (U = 2.3 eV on Co and 1 eV on Cr)", "starting_structure": "a calculated one from the Alexandria database"}, "ground_state": {"method": "r²SCAN+U", "program": "our DFT code", "energy_above_hull_meV_per_atom": 109, "magnetic_order": "ferromagnetic"}, "notes_on_the_results": {"notes": ["Within 1.5 eV of the Fermi level the density of states, per eV and atom and averaged over about 0.1 eV, is highest (1.02) at −1.10 eV. Within 1.5 eV of the Fermi level it is lowest (0.014) at +1.30 eV.", "The remaining notes are on the crystal's structure and ground state.", "The crystal lies 109 meV per atom above another structure of this formula, a measured one (COD 1008104) in space group Cmcm.", "The electrons with a U may settle in several states, and this is the lowest that a search found in this cell.", "The crystal comes out as a metal with its U, which suits insulators: a U favours moments, and an order of charges or orbitals that would open a gap can be missed."]}, "run_times": {"this_property": ["Our DFT code, r²SCAN+U single point with density of states (12 atoms, 9×9×9 k-mesh, 16×16×16 k-mesh for the density of states, spin-polarised): 98 s on 16 vCPUs (Intel Xeon)."]}}